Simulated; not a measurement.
{"formula": "MgIn2Se4", "space_group": "R-3m", "property": "Seebeck coefficient against doping and temperature", "of": {"carriers": "electrons"}, "method": {"name": "Boltzmann equation at a constant relaxation time, on r²SCAN's bands with spin–orbit coupling and without rVV10", "program": "The DFT code and BoltzTraP2 26.3.1", "known_error": "In our tests on 18 doped crystals with gaps under 1 eV in r²SCAN, it missed 76 measured coefficients by 24 μV/K in the median, and nine in ten by under 100. Our checks add no k-points between the lines that a note describes, so a value can occasionally be off by several times what they show, above all where many bands cross near an edge, as in a supercell."}, "notes": ["Each mass is that of one parabolic band with as many electrons and the same conductivity or Seebeck coefficient. Those are of the electrons alone, and count the undoped crystal's own among them.", "The values without an axis are for grains of all orientations side by side.", "While one sign of carrier conducts, the coefficient depends on how the relaxation time changes with energy, and not on its length. The second set of values has scattering in proportion to the density of states, which in doped crystals missed measurements by more, nearly always falling short, and sometimes had the wrong sign.", "The highest power factor is sought among the dopings of 10¹⁷ to 10²¹ per cm³ that give the coefficient the carriers' own sign, and leave the Fermi level within 0.5 eV of the gap.", "Doping only moves the Fermi level in the static crystal's bands, which is crude at 10²¹ per cm³. Phonon drag and polarons are left out, and whether the crystal can be so doped or so heated isn't calculated."], "caution": "Some of these results are doubtful; see the notes after them.", "structure": {"cell": {"a": 4.067, "c": 39.796}, "sites": [["Mg", "3a", 0, 0, 0], ["In", "6c", 0, 0, 0.2366], ["Se", "6c", 0, 0, 0.1273], ["Se", "6c", 0, 0, 0.2994]], "relaxed_in": "r²SCAN+rVV10", "starting_structure": "a calculated one from the Materials Project"}, "values": {"net_doping_per_cm3": [1e+18, 1e+19, 1e+20, 1e+21], "seebeck_coefficient_microvolt_per_K": {"300 K": [-246, -90, -25, null], "600 K": [-337, -157, -49, null], "900 K": [-370, -206, -73, null]}, "seebeck_coefficient_with_scattering_by_density_of_states_microvolt_per_K": {"300 K": [-198, -53, -4, null], "600 K": [-281, -106, -10, null], "900 K": [-320, -146, -21, null]}, "seebeck_coefficient_by_axis_microvolt_per_K": {"a": {"300 K": [-246, -90, -26, null], "600 K": [-338, -158, -53, null], "900 K": [-367, -209, -78, null]}, "c": {"300 K": [-245, -88, -20, null], "600 K": [-334, -154, -39, null], "900 K": [-377, -200, -56, null]}}, "conductivity_over_relaxation_time_1e18_per_ohm_m_s": {"300 K": [0.19, 1.7, 12, null], "600 K": [0.17, 1.6, 12, null], "900 K": [0.18, 1.5, 11, null]}, "conductivity_over_relaxation_time_by_axis_1e18_per_ohm_m_s": {"a": {"300 K": [0.2, 1.8, 13, null], "600 K": [0.18, 1.7, 13, null], "900 K": [0.19, 1.6, 12, null]}, "c": {"300 K": [0.17, 1.5, 9.6, null], "600 K": [0.15, 1.4, 9.2, null], "900 K": [0.16, 1.3, 8.6, null]}}, "undoped_seebeck_coefficient_microvolt_per_K": {"600 K": -565, "900 K": -378}, "undoped_seebeck_coefficient_with_scattering_by_density_of_states_microvolt_per_K": {"600 K": -622, "900 K": -404}, "undoped_seebeck_coefficient_by_axis_microvolt_per_K": {"a": {"600 K": -523, "900 K": -348}, "c": {"600 K": -677, "900 K": -461}}, "undoped_conductivity_over_relaxation_time_1e18_per_ohm_m_s": {"600 K": 0.0033, "900 K": 0.071}, "undoped_conductivity_over_relaxation_time_by_axis_1e18_per_ohm_m_s": {"a": {"600 K": 0.0036, "900 K": 0.077}, "c": {"600 K": 0.0027, "900 K": 0.057}}, "undoped_carriers_of_each_sign_per_cm3": {"600 K": 1.8e+16, "900 K": 4.2e+17}, "fermi_level_above_the_conduction_band_bottom_eV": {"300 K": [0.0, 0.11, 0.42, null], "600 K": [-0.07, 0.08, 0.41, null], "900 K": [-0.15, 0.04, 0.4, null]}, "conductivity_mass_in_electron_masses": {"300 K": [0.15, 0.16, 0.24, null], "600 K": [0.16, 0.17, 0.24, null], "900 K": [0.18, 0.19, 0.25, null]}, "seebeck_mass_in_electron_masses": {"300 K": [0.14, 0.15, 0.18, null], "600 K": [0.15, 0.15, 0.18, null], "900 K": [0.15, 0.16, 0.18, null]}, "highest_power_factor_over_relaxation_time_1e10_W_per_m_K2_s": {"300 K": 1.5, "600 K": 4.0, "900 K": 7.2}, "doping_at_that_power_factor_per_cm3": {"300 K": 5e+18, "600 K": 1e+19, "900 K": 3e+19}, "seebeck_coefficient_at_that_power_factor_microvolt_per_K": {"300 K": -133, "600 K": -137, "900 K": -138}, "gap_of_these_bands_eV": 0.76}, "ground_state": {"method": "r²SCAN+rVV10", "program": "dft", "energy_above_hull_meV_per_atom": 0, "magnetic_order": "none"}, "notes_on_the_results": {"notes": ["The undoped crystal's own electrons and holes change the coefficient by 10 μV/K or more up to 10¹⁸ per cm³ at 900 K, and the second set's often at heavier doping and lower temperature too. Those values hang on the gap, and on giving electrons and holes the same relaxation time. r²SCAN usually makes a gap too narrow. HSE06 gives these bands a gap of 1.17 eV.", "The bands have a gap of 0.76 eV, against a gap of 0.88 eV without spin–orbit coupling.", "The sums count the calculated bands' states within 1.2 eV of the band edges, with BoltzTraP2's limit on the Fermi function's argument (fd._FD_XMAX) set to 60. For the second set, our script finds the mean squared velocity at each energy in bins of 0.005 meV, on up to eight randomly shifted k-meshes.", "BoltzTraP2 interpolated the bands from 1,066 k-points that symmetry leaves distinct, and misses further points near the edges by about 1 meV. The crystal's lattice planes lie up to 13.3 Å apart, so each k-point near a band edge was put on a line of 16 across the zone, at right angles to those planes. As a check, the sums were repeated with lines of half as many, and with a Fourier series that is smoother from one line to the next, each time with other random shifts. That changes the given tables of Seebeck coefficients and conductivities by 1% or less, with a coefficient's size taken as at least 86 μV/K and at most 500.", "The undoped values hang on the gap, and the coefficient above all on the assumption that electrons and holes have the same relaxation time. At 600 K they hold only for a perfect crystal, since a real one's defects can outnumber so few carriers. At 300 K so few carriers cross the gap that they aren't given.", "A null Seebeck coefficient at one doping is where the Fermi level would lie over 0.5 eV beyond the gap, which wasn't calculated.", "The remaining notes are on the crystal's structure and ground state.", "At its size, the gap in r²SCAN+rVV10 is typically 20 to 40% too narrow, by our tests, and can be under half the real one."]}, "run_times": {"this_property": ["r²SCAN single point, 2 runs (7 atoms): 6 s (64 k-points) and 9 s (256 k-points) on 4 vCPUs (AMD EPYC).", "r²SCAN single point with band energies, 2 runs (7 atoms, 128 k-points): 9 s (bands at 14 k-points) and 15 s (bands at 88 k-points) on 4 vCPUs (AMD EPYC).", "r²SCAN+SOC single point with band energies, 4 runs (7 atoms, 98 k-points): from 6 s (bands at 18 k-points) to 16 s (bands at 96 k-points) on 16 vCPUs (AMD EPYC), summing to 38 s.", "r²SCAN+SOC single point with band energies, 4 runs (7 atoms, 98 k-points, bands at 235 k-points): 3.4 to 4.9 min each on 4 vCPUs (Intel Xeon), summing to 16 min.", "BoltzTraP2, band interpolation and Boltzmann transport, 3 runs (7 atoms, 7 bands): from 28 s (542 irreducible k-points) to 46 s (1,066 irreducible k-points) on 4 vCPUs (AMD EPYC), summing to 1.7 min.", "Together these used 85 vCPU-minutes."]}}